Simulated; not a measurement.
{"formula": "BaFeBP2O9", "space_group": "P-1", "property": "orbital make-up of the electronic states", "method": {"name": "r²SCAN+U (U = 2.5 eV on Fe), with Löwdin's projections of the states", "program": "our DFT code", "known_error": "In our tests on eleven compounds of Cr to Ni, VASP's U, which acts on other orbitals than our DFT code's, gave the d states 1 to 9 points more of the valence edge, in one made the lowest empty state another band's, and moved the d states' centre up by up to 0.4 eV and the anion's p down by up to 0.6 in the five where those were compared, while another choice of orbitals often changes a share by 10 to 60% of itself."}, "notes": ["Our DFT code projects the states on free atoms' orbitals, made orthogonal by Löwdin's method, and our own script averages over energy, so counts and shares are approximate.", "A shell's centre is the mean energy of the middle 80% of its filled states, over all its element's atoms, and its marks are the means around their 10% and 90% points. Its count includes its share of the bonds, so a formally empty shell has one too.", "What a shell has below the lowest energy that is counted, as in the 2s bands of N, O and F, is left out, so its count can be short.", "Energies are from the valence-band top, and states are counted down to −12 eV, or −17 for Ba 5p. A shell may have gaps between its marks, so its centre is a mean and needn't be a level. Weight in a distant band can pull a mark far out, and the centre too.", "The U lowers the filled states of the shell that it acts on and raises the empty ones, so these figures depend on its size.", "The shares of the highest filled and the lowest empty state are means over any states that are degenerate with them. Those within 0.3 eV can differ, since a flatter band nearby can outweigh that state.", "The rest of the states lies in shells that aren't named, such as most elements' outer s, or in no orbital, as between the atoms. Most metals' empty p shells aren't projected on, so their neighbours' counts and shares take in part of that weight.", "The empty d shell of Ba is projected on for the shares, and not for the counts.", "The d shell of Ba is wide enough to take in part of the neighbours' states, so its weight in the filled states can be too high.", "These states are calculated without spin–orbit coupling, which would split Ba 5p.", "The remaining notes are on the crystal's structure and ground state.", "In our tests on oxides, the gap in r²SCAN with a U missed measured ones by 0.5 eV on average, and was about as often too wide as too narrow.", "r²SCAN+U can choose the wrong magnetic order, or give one to a crystal that really has none."], "structure": {"cell": {"a": 5.289, "b": 8.037, "c": 8.21, "alpha": 88.62, "beta": 87.95, "gamma": 79.77}, "sites": [["Ba", "2i", 0.2278, 0.1338, 0.3089], ["Fe", "2i", 0.2223, 0.2104, 0.8062], ["B", "2i", 0.3741, 0.5436, 0.7386], ["P", "2i", 0.2771, 0.8132, 0.9444], ["P", "2i", 0.2992, 0.705, 0.4261], ["O", "2i", 0.0051, 0.7847, 0.9908], ["O", "2i", 0.0489, 0.8115, 0.3669], ["O", "2i", 0.2127, 0.4369, 0.7937], ["O", "2i", 0.2375, 0.6637, 0.6074], ["O", "2i", 0.254, 0.9501, 0.8071], ["O", "2i", 0.3715, 0.5369, 0.3348], ["O", "2i", 0.4221, 0.8576, 0.0887], ["O", "2i", 0.4462, 0.6545, 0.865], ["O", "2i", 0.4853, 0.1896, 0.5855]], "relaxed_in": "r²SCAN+U (U = 2.5 eV on Fe)", "starting_structure": "a calculated one from the Alexandria database"}, "values": {"filled_shells": {"Ba 5p": {"electrons_per_atom": 6.0, "centre_eV": -10.73, "lower_mark_eV": -10.8, "upper_mark_eV": -9.5}, "Fe 3d": {"electrons_per_atom": 5.6, "centre_eV": -5.48, "lower_mark_eV": -7.3, "upper_mark_eV": -1.5}, "B 2p": {"electrons_per_atom": 1.1, "centre_eV": -6.32, "lower_mark_eV": -9.4, "upper_mark_eV": -2.5}, "P 3p": {"electrons_per_atom": 1.1, "centre_eV": -5.66, "lower_mark_eV": -8.2, "upper_mark_eV": -3.0}, "O 2p": {"electrons_per_atom": 5.1, "centre_eV": -3.19, "lower_mark_eV": -7.3, "upper_mark_eV": -0.7}}, "shares_within_0.3_eV_of_the_valence_band_top_percent": {"O 2p": 87, "Fe 3d": 9, "B 2p": 1, "the rest": 2}, "shares_within_0.3_eV_of_the_conduction_band_bottom_percent": {"Fe 3d": 88, "O 2p": 10, "the rest": 1}, "shares_of_the_highest_filled_state_percent": {"O 2p": 82, "Fe 3d": 13, "B 2p": 1, "the rest": 3}, "shares_of_the_lowest_empty_state_percent": {"Fe 3d": 93, "O 2p": 5, "the rest": 2}}, "ground_state": {"method": "r²SCAN+U", "program": "our DFT code", "energy_above_hull_meV_per_atom": 23, "magnetic_order": "antiferromagnetic"}, "notes_on_the_results": {"notes": ["The highest energy at which Ba 5p holds most of the states is −10.59 eV, and the next band begins 0.25 eV above that."]}, "run_times": {"this_property": ["Our DFT code, r²SCAN+U single point with density of states, 2 runs (56 atoms, 36 k-points, 7×7×7 k-mesh for the density of states, spin-polarised): 12 min each on 16 vCPUs (AMD EPYC).", "Of these, the runs added for the analysis of the shells (methods run: r²SCAN+U) used 3.1 vCPU-hours.", "Of these, the runs added for the analysis of the band edges (methods run: r²SCAN+U) used 3.1 vCPU-hours.", "A calculation may also rest on runs that weren't added for it."]}}